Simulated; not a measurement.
{"formula": "BaSb2As", "space_group": "C2/m", "property": "Bader charges", "method": {"name": "r²SCAN+rVV10, with Bader's analysis of the density", "program": "our DFT code", "known_error": "In our tests on over 100 crystals, our DFT code's and VASP's mean charges of an element differed by 0.01 e in the median, and by about 0.3 e at most, in perchlorates, where our DFT code's match a calculation with all the electrons."}, "notes": ["A Bader charge is not an oxidation state: in a salt it's usually smaller, and in an alloy it also counts how the atoms share the space.", "Our own script averages the atoms' charges, and gives any maximum of the density on a bond between two like atoms of a non-metal or metalloid to those atoms.", "Electrons between the atoms, as in an electride, count as an atom's unless the density has a maximum there.", "The values leave out spin–orbit coupling."], "structure": {"cell": {"a": 10.749, "b": 8.363, "c": 6.325, "beta": 113.32}, "sites": [["Ba", "4i", 0.1731, 0, 0.3394], ["Sb", "8j", 0.127, 0.23, 0.8014], ["As", "4i", 0.4934, 0, 0.7988]], "relaxed_in": "r²SCAN+rVV10", "starting_structure": "a calculated one from the Open Quantum Materials Database"}, "values": {"mean_charges_e": {"Ba": 1.3, "Sb": -0.47, "As": -0.37}, "mean_basin_volumes_Å3": {"Ba": 28.6, "Sb": 36.9, "As": 28.2}}, "ground_state": {"method": "r²SCAN+rVV10", "program": "our DFT code", "energy_above_hull_meV_per_atom": 47, "magnetic_order": "none"}, "run_times": {"this_property": ["Our DFT code, r²SCAN+rVV10 single point with Bader charges (8 atoms, 360 k-points): 19 s on 16 vCPUs (AMD EPYC)."]}}